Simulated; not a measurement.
{"formula": "NaHf2(AsO4)3", "space_group": "R-3c", "property": "point defect", "of": {"defect": "Hf on Na's site"}, "method": {"name": "HSE06 supercell at one k-point, with the atoms held where r²SCAN left them after a search in PBEsol, and corrected for its size", "program": "VASP 6.6.1, with our DFT code for the band gap and the permittivities, and pydefect 0.10.1 for the correction"}, "notes": ["Charges from +3 to −1 were calculated, in a supercell of 108 atoms whose images lie 9.3 Å apart. There, at one mean-value k-point, away from Γ, VASP relaxed 18 defect structures with PBEsol, and then, with r²SCAN, the best at each charge that the defect held. A relaxation stops, often at its first step in the second functional, once it is predicted to gain under 4 meV more in the first or 8 meV in the second, and that gain is counted. One that runs out of steps may have up to 50 meV left. The size correction (after Kumagai and Oba) uses a static permittivity of 8.4 to 9.5 by axis.", "Where Hf has a partly filled d or f shell, its levels are less sure, since its structures and spins come from semilocal functionals, and a hybrid too can misplace such a shell.", "Only the nearest neighbours are listed, so longer bonds may be left out.", "The remaining notes are on the crystal's structure and ground state.", "The gap in r²SCAN is typically 20 to 30% too narrow, by our tests."], "caution": "Some of these results are doubtful; see the notes after them.", "values": {"host_band_gap_eV": 6.2, "stable_charges": [3, 1, -1], "transition_levels": [{"charges": "+3/+1", "above_valence_band_eV": 2.72, "below_conduction_band_eV": 3.48}, {"charges": "+1/-1", "above_valence_band_eV": 3.86, "below_conduction_band_eV": 2.34}]}, "structure": {"cell": {"a": 9.168, "c": 22.932}, "sites": [["Na", "6b", 0, 0, 0], ["Hf", "12c", 0, 0, 0.1426], ["As", "18e", 0.2909, 0, 0.25], ["O", "36f", 0.0111, 0.1923, 0.1902], ["O", "36f", 0.0227, 0.1838, 0.9166]], "relaxed_in": "r²SCAN", "starting_structure": "a calculated one from the Materials Cloud three-dimensional crystals database, as copied in the data set Massive Atomic Diversity"}, "ground_state": {"method": "r²SCAN", "program": "our DFT code", "energy_above_hull_meV_per_atom": 0, "magnetic_order": "none"}, "notes_on_the_results": {"notes": ["VASP then ran HSE06 on five of the defect's structures and on the perfect cell, with the atoms held. Those are the states that were stable in r²SCAN or might become so, with any other spin that lay lowest in PBEsol but that neither of the two could hold, and the hybrid hasn't tested any other charge. The valence-band top is the perfect cell's highest level, moved by r²SCAN's step from its k-point to the true top, and the gap of 6.2 eV is HSE06's by our DFT code. These values leave out spin–orbit coupling, which hardly changes the ground state's gap.", "As the Fermi level rises through the gap, the defect's charge goes from +3 to +1, then −1. (+3/+1) lies 2.72 eV above the valence-band top and 3.48 eV below the conduction-band bottom. It takes more than one electron at once (negative U), and there the charge +2 lies 0.44 eV higher. (+1/−1) lies 3.86 eV above the valence-band top and 2.34 eV below the conduction-band bottom. It takes more than one electron at once (negative U), and there the charge 0 lies 0.63 eV higher.", "Counting from the valence-band top, the study from r²SCAN's energies, in the same gap, has (+3/+1) at 2.65 eV; (+1/−1) at 3.73 eV.", "At a charge of +3, it has 6 O at 2.11 to 2.22 Å, where Na had 6 O at 2.49 Å. At a charge of +1, it has 6 O at 1.83 to 2.36 Å, where Na had 6 O at 2.49 Å, and one O atom has moved 0.9 Å off its site. At a charge of −1, it has 6 O at 1.88 to 2.35 Å, where Na had 6 O at 2.49 Å, and 2 O atoms have moved 0.9 to 1.1 Å off their sites.", "HSE06 often makes so wide a gap too narrow, by a few tenths of an eV or, in the widest, by over 2 eV, so levels may lie further from one edge or both than is given, and one just inside the true gap may be missed."], "on_the_method": {"known_error": "This sort of defect wasn't checked systematically, but donors' levels deeper than 0.1 eV were 0.3 eV from measured ones on average, and anion vacancies' 0.5 eV."}}, "run_times": {"this_property": ["Our DFT code, HSE06 single point (36 atoms, 2×2×2 k-mesh): 71 s on 16 vCPUs (AMD EPYC).", "Our DFT code, r²SCAN single point with band energies (36 atoms, 50 k-points, bands at 4 k-points): 10 s on 16 vCPUs (AMD EPYC).", "Our DFT code, r²SCAN DFPT Γ-point phonons, permittivity and Born charges with their ground state (36 atoms, 16 k-points, further k-points of its own for the field's response): 96 s on 16 vCPUs (AMD EPYC).", "pydefect, finite-size charge corrections, 23 runs: 2 to 4 s each on 4 vCPUs, summing to 57 s.", "Its runs, timed or not, include those on the perfect crystal, and the semilocal search for the defect's structures."]}}